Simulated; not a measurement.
{"formula": "C11H9F2NO2", "space_group": "P-1", "property": "band gap", "method": {"name": "HSE06, without phonons or spin–orbit coupling, but for the values that name the coupling", "program": "dft", "known_error": ""}, "notes": ["Coordinates of k are in the reciprocal axes of the conventional cell."], "structure": {"cell": {"a": 5.26, "b": 7.894, "c": 12.194, "alpha": 109.84, "beta": 92.55, "gamma": 101.47}, "sites": [["C", "2i", 0.0076, 0.0982, 0.1744], ["C", "2i", 0.0099, 0.0771, 0.2822], ["C", "2i", 0.2135, 0.6669, 0.1886], ["C", "2i", 0.227, 0.2006, 0.1442], ["C", "2i", 0.2368, 0.1615, 0.3633], ["C", "2i", 0.2665, 0.6621, 0.3786], ["C", "2i", 0.3103, 0.1718, 0.4791], ["C", "2i", 0.3682, 0.7568, 0.1145], ["C", "2i", 0.4381, 0.7204, 0.4873], ["C", "2i", 0.4532, 0.2864, 0.2216], ["C", "2i", 0.4548, 0.2665, 0.3312], ["H", "2i", 0.0307, 0.7123, 0.2012], ["H", "2i", 0.1608, 1.0018, 0.6957], ["H", "2i", 0.1658, 0.9633, 0.8891], ["H", "2i", 0.1718, 0.5167, 0.1466], ["H", "2i", 0.1783, 0.5797, 0.5757], ["H", "2i", 0.1961, 0.1117, 0.5335], ["H", "2i", 0.2163, 0.2134, 0.0586], ["H", "2i", 0.4249, 0.9078, 0.1527], ["H", "2i", 0.3781, 0.6337, 0.8007], ["O", "2i", 0.0449, 0.5668, 0.3605], ["O", "2i", 0.3755, 0.7251, 0.2983], ["N", "2i", 0.3528, 0.6641, 0.5768], ["F", "2i", 0.2224, 0.7069, 0.0082], ["F", "2i", 0.4092, 0.3087, 0.9068]], "relaxed_in": "r²SCAN+rVV10", "starting_structure": "a measured one from the Crystallography Open Database"}, "values": {"band_gap_eV": 3.47, "gap_type": "indirect", "valence_top_at": "zone-boundary point k = (0, 0.5, 0)", "conduction_bottom_at": "zone-boundary point k = (0.5, −0.5, 0)", "least_direct_gap_eV": 3.54, "least_direct_gap_at": "zone-boundary point k = (0, 0.5, −0.5)", "band_gap_with_spin_orbit_eV": 3.48}, "ground_state": {"method": "r²SCAN+rVV10", "program": "dft", "energy_above_hull_meV_per_atom": 262, "band_gap_eV": 2.78, "magnetic_order": "none"}, "notes_on_the_results": {"notes": ["The gap with spin–orbit coupling is HSE06's, plus the 0.01 eV that the coupling adds to the gap in r²SCAN on this structure.", "The remaining notes are on the crystal's structure and ground state.", "Its volume ends 9% smaller than in the measured structure from which it began. The calculation leaves out thermal and zero-point expansion."]}, "run_times": {"this_property": ["HSE06 single point with band energies (50 atoms, 24 k-points, bands at 4 k-points): 19 s on 32 vCPUs (AMD EPYC).", "r²SCAN single point, 2 runs (50 atoms): 7 s (24 k-points) and 21 s (105 k-points) on 16 vCPUs (AMD EPYC).", "r²SCAN single point with band energies, 3 runs (50 atoms, 24 k-points): from 9 s (bands at 15 k-points) to 23 s (bands at 111 k-points) on 16 vCPUs (AMD EPYC), summing to 50 s.", "r²SCAN+SOC single point with band energies (50 atoms, 24 k-points, with a search for the band edges over many further k-points): 22 s on 16 vCPUs (AMD EPYC).", "Together these used 37 vCPU-minutes.", "Of these, the runs added for a study of the band edges with spin–orbit coupling (methods run: r²SCAN, r²SCAN+SOC) used 27 vCPU-minutes.", "A calculation may also rest on runs that weren't added for it."]}}